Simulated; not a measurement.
{"formula": "Hf4MnZn3", "space_group": "P4/mmm", "property": "optical response and colour of a metal", "method": {"name": "r²SCAN", "program": "dft", "known_error": "In our tests on 21 metals, its reflectance near 633 nm missed the measured one by 4 percentage points in the median, but by 19 to 28 in copper, TiN and AuAl₂, and in an earlier test by 38 in VN."}, "notes": ["The spectrum is that of independent particles, without local fields or spin–orbit coupling. The free electrons' damping isn't calculated, but taken as 0.1 eV. The transitions between bands are smeared by 0.1 eV, and their lifetimes, which would smooth peaks and dips, are left out.", "A reflectance is a flat surface's at normal incidence, and the colour is that of its mirror reflection in daylight. They and ε are means over polarisations. The film is free-standing and has that mean ε, and the sunlight is AM1.5G. The sphere is far smaller than the wavelength, and a value for a range is a mean over photon energy. The dip is the lowest clear local minimum from 390 to 750 nm, and its place is only rough.", "The lowest plasmon is taken as the first energy at which ε₁ rises through zero with an ε₂ under 2, or under 5 if that zero is sharp. The strongest peak of energy loss can lie far higher. Over 8 eV ε₁ often grazes zero, so the plasmon can be many eV wide, and another zero could have counted. Its energy hasn't been tested against measurement."], "values": {"unscreened_plasma_energy_of_free_electrons_eV": 2.68, "least_unscreened_plasma_energy_over_polarisations_eV": 1.33, "polarisation_of_plasmon_and_onset": "across c", "lowest_plasmon_eV": 15.76, "interband_onset_eV": null, "reflectance_percent": {"450 nm": 52, "550 nm": 53, "633 nm": 55, "650 nm": 55}, "permittivity_at_633_nm": {"ε1": 8.6, "ε2": 27}, "dip_in_reflectance": {"wavelength_nm": 480, "reflectance_percent": 50}, "interband_ε2": {"0.5 eV": 41, "0.75 eV": 25, "1 eV": 21, "1.25 eV": 24, "1.5 eV": 20, "2 eV": 27, "3 eV": 19, "5 eV": 9.4}, "colour_CIELAB": {"L*": 78, "a*": 2, "b*": 2, "C*": 2}, "sunlight_absorbed_by_an_opaque_piece_percent": 47, "daylight_through_a_10_nm_film_percent": 19, "width_of_hyperbolic_range_eV": 0.0, "absorption_of_a_small_sphere_in_water_um2_per_um3": {"400 to 700 nm": 11, "700 to 1350 nm": 3.8}, "mean_interband_ε2_from_800_to_2500_nm": 25}, "structure": {"cell": {"a": 3.236, "c": 13.121}, "sites": [["Hf", "2g", 0, 0, 0.114], ["Hf", "2g", 0, 0, 0.3717], ["Mn", "1c", 0.5, 0.5, 0], ["Zn", "1d", 0.5, 0.5, 0.5], ["Zn", "2h", 0.5, 0.5, 0.2442]], "relaxed_in": "r²SCAN", "starting_structure": "a calculated one from the Alexandria database"}, "ground_state": {"method": "r²SCAN", "program": "dft", "energy_above_hull_meV_per_atom": 21, "magnetic_order": "none"}, "notes_on_the_results": {"notes": ["The free electrons' plasma energy is 2.68 eV (3.1 across c and 1.3 along c). The plasmon is given for light polarised across c, where the crystal conducts best. That polarisation's ε₁ first rises through zero at 0.67 eV, but with an ε₂ of 25 that is too damped to count as a plasmon. The lowest zero that is sharp, or has little loss, is the plasmon at 15.76 eV.", "Up to 8 eV, the mean ε₂ of the transitions between bands has a local peak of 28 at 1.8 eV. For light polarised across c, the ε₂ of the transitions between bands is already over 1 at 0.3 eV, the lowest energy that is looked at, so no onset is given. A clear window, in which it stays under 1 just above the plasmon, is looked for only where the plasmon lies under 5 eV.", "At 633 nm, depending on the polarisation, it reflects 56% across c and 52% along c, a contrast of 4 points.", "The absorption of a small sphere of it in water has no strong, clear peak between 0.5 and 5 eV, but rises to 57 μm² per μm³ by 5 eV. The sphere's plasmon needs ε₁ near −3.5 and a small ε₂.", "From 0.3 eV, the lowest energy that is looked at, to 0.78 eV, ε₁ is negative for one polarisation and positive for another, and that is the widest of several such stretches. But to count as hyperbolic it has to be larger in size than ε₂ in both, and no such range is 0.05 eV wide. Within that stretch it comes nearest at 0.36 eV, where ε is −43 + 53i across c and 47 + 61i along c."]}, "run_times": {"this_property": ["r²SCAN single point with independent-particle optics (8 atoms, 484 k-points, 242-point k-mesh for the optics, 145 bands, k·p interpolation between the k-points): 93 s on 4 vCPUs (AMD EPYC)."]}}